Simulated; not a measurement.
{"formula": "Sr3BiI3", "space_group": "Pm-3m", "property": "effective masses", "method": {"name": "r²SCAN+rVV10 without spin–orbit coupling or phonons, as the bare bands' conductivity masses, averaged over each edge's carriers at 300 K", "program": "The DFT code and BoltzTraP2 26.3.1", "known_error": "Without spin–orbit coupling, masses in compounds of Tl, Pb, Bi, Po or At can be far off, and in our tests on two lead chalcogenides were about four times the measured ones or more."}, "notes": ["The distance to the next band is the least at one k-point, among the states within 0.1 eV of the edge.", "Spin–orbit coupling on its heavy atoms can change the masses markedly.", "Spin–orbit coupling splits a degenerate valence top, and in our tests on nine cubic crystals made the holes' density-of-states mass 1.8 times lighter.", "The remaining notes are on the crystal's structure and ground state.", "Without spin–orbit coupling, the gap in r²SCAN+rVV10 of a compound of Pb, Bi or Po can be far wider than the real one, as it is in PbTe and Bi₂Te₃.", "With spin–orbit coupling a gap in r²SCAN+rVV10 is usually too narrow, so it needn't be nearer the real one than the gap without."], "structure": {"cell": {"a": 6.676}, "sites": [["Sr", "3c", 0, 0.5, 0.5], ["Bi", "1b", 0.5, 0.5, 0.5], ["I", "3d", 0.5, 0, 0]], "relaxed_in": "r²SCAN+rVV10", "starting_structure": "a calculated one from the Alexandria database"}, "values": {"electron_mass_mₑ": 0.43, "electron_density_of_states_mass_mₑ": 1.0, "effective_density_of_conduction_states_at_300_K_per_cm3": 2.6e+19, "conduction_bottom_at": "Γ", "distance_to_the_next_conduction_band_eV": 0.0, "hole_mass_mₑ": 0.45, "hole_density_of_states_mass_mₑ": 0.86, "effective_density_of_valence_states_at_300_K_per_cm3": 2e+19, "valence_top_at": "Γ", "distance_to_the_next_valence_band_eV": 0.0}, "ground_state": {"method": "r²SCAN+rVV10", "program": "dft", "energy_above_hull_meV_per_atom": 0, "magnetic_order": "none"}, "notes_on_the_results": {"notes": ["Three bands meet at the conduction bottom, to within 5 meV.", "Three bands meet at the valence top, to within 5 meV."]}, "run_times": {"this_property": ["r²SCAN+rVV10 single point with band energies, 3 runs (7 atoms, 32 k-points): from 9 s (bands at 19 k-points) to 24 s (bands at 71 k-points) on 4 vCPUs (Intel Xeon), summing to 54 s.", "r²SCAN+rVV10 single point with band energies, 3 runs (7 atoms, 32 k-points): from 4 s (bands at 81 k-points) to 20 s (bands at 320 k-points) on 16 vCPUs, summing to 32 s.", "BoltzTraP2, band interpolation and Boltzmann transport (7 atoms, 6 bands, 202 irreducible k-points): 10 s on 4 vCPUs (AMD EPYC).", "Together these used 13 vCPU-minutes."]}}